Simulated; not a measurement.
{"formula": "V", "space_group": "Pmma", "property": "electric field gradients and quadrupole couplings", "method": {"name": "r²SCAN", "program": "dft", "known_error": "In our tests on 74 crystals, 83 quadrupole couplings of various elements lay typically 10% from the measured ones, and within 25% four times in five, though small ones can be far off."}, "notes": ["The gradients are for atoms at rest. Vzz is the tensor's principal value of largest size. A coupling is the size of eQVzz/h, for the isotope's tabulated quadrupole moment Q (Stone, IAEA, INDC(NDS)-0833, 2021). A site's number counts its element's sites in the structure's order."], "values": {"sites": {"V1": {"Vzz_1e21_V_per_m2": -4.06, "asymmetry": 0.03, "Vzz_axis": "along b", "isotope": "51V", "quadrupole_coupling_size_MHz": 5.1, "highest_NQR_line_MHz": 1.09}, "V2": {"Vzz_1e21_V_per_m2": -3.39, "asymmetry": 0.07, "Vzz_axis": "along b", "isotope": "51V", "quadrupole_coupling_size_MHz": 4.27, "highest_NQR_line_MHz": 0.914}}}, "structure": {"cell": {"a": 4.898, "b": 4.458, "c": 2.451}, "sites": [["V", "2a", 0, 0, 0], ["V", "2f", 0.25, 0.5, 0.4379]], "relaxed_in": "r²SCAN", "starting_structure": "a calculated one from the Alexandria database"}, "ground_state": {"method": "r²SCAN", "program": "dft", "energy_above_hull_meV_per_atom": 74, "magnetic_order": "none"}, "notes_on_the_results": {"notes": ["By Löwdin's projections, V1's d orbitals hold 4.05 electrons, and dxy + dx²−y² − (dxz + dyz)/2 − dz² is +0.10, with z along the axis of Vzz; V2's d orbitals hold 4.04 electrons, and dxy + dx²−y² − (dxz + dyz)/2 − dz² is +0.13, with z along the axis of Vzz. These counts move charge from anions to cations, so they compare only between sites with like neighbours, and to about 0.03 electron. A positive imbalance makes Vzz more positive, but uneven p orbitals, which aren't counted, often outweigh it.", "The remaining notes are on the crystal's structure and ground state.", "The crystal's relaxation began in space group Pbcm with 8 atoms in the primitive cell, and ended within 0.03 Å of the higher symmetry of space group Pmma.", "The crystal lies 74 meV per atom above another structure of this formula, a measured one (COD 4302557) in space group Im-3m."]}, "run_times": {"this_property": ["r²SCAN single point with electric field gradients, 2 runs (8 atoms): 9 s (1,620 k-points) and 19 s (3,808 k-points) on 16 vCPUs (AMD EPYC).", "r²SCAN single point (8 atoms, 784 k-points): 23 s on 4 vCPUs (AMD EPYC).", "Together these used 9.0 vCPU-minutes."]}}